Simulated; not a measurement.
{"formula": "Cs2KYbBr6", "space_group": "Fm-3m", "property": "band gap", "method": {"name": "HSE06, without phonons or spin–orbit coupling", "program": "dft", "known_error": "We have no test on such magnets, and in our tests on 44 magnetic insulators of 3d metals HSE06 missed the measured gap by 0.7 eV on average."}, "notes": ["Whether the gap is direct is judged in the zone of the magnetic cell, which is twice as large as the crystal's primitive cell and folds its bands.", "Spin–orbit coupling, which is left out, splits a partly filled f shell, and may change this gap markedly.", "The remaining notes are on the crystal's structure and ground state.", "r²SCAN binds trivalent Yb too weakly, by about 0.6 eV for each Yb atom beyond its usual error, and divalent YbCl₂ by 0.4, in our tests against measurement. It also puts Yb's filled 4f levels too high, which narrows the gap of a compound of divalent Yb or closes it.", "r²SCAN+rVV10 can choose the wrong magnetic order, or give one to a crystal that really has none."], "caution": "The crystal's structure or ground state is in some doubt; see the notes after the results.", "values": {"band_gap_eV": 2.83, "gap_type": "direct", "least_direct_gap_eV": 2.83, "band_gap_with_spin_orbit_eV": null, "sizes_of_the_largest_moments_within_atomic_spheres_μB": {"Yb": 0.98}}, "structure": {"cell": {"a": 11.562}, "sites": [["Cs", "8c", 0.25, 0.25, 0.25], ["K", "4a", 0, 0, 0], ["Yb", "4b", 0.5, 0.5, 0.5], ["Br", "24e", 0.2639, 0, 0]], "relaxed_in": "r²SCAN+rVV10", "starting_structure": "a guess, made by putting other elements into another crystal's structure, and relaxing or resizing it with learned potentials"}, "ground_state": {"method": "r²SCAN+rVV10", "program": "dft", "energy_above_hull_meV_per_atom": 21, "band_gap_eV": 0.43, "band_gap_with_spin_orbit_eV": 0.37, "magnetic_order": "antiferromagnetic", "kind_of_order_is_decided_in_this_method": false}, "notes_on_the_results": {"notes": ["HSE06 with spin–orbit coupling isn't set up here for magnets. The change that the coupling makes in r²SCAN+rVV10 would leave a gap of 2.78 eV, but what it does to this partly filled shell there needn't hold in HSE06.", "The remaining notes are on the crystal's structure and ground state.", "The magnetic order is undecided, since the lowest states are too close to rank with confidence. The spins lie 8.1 Å or more apart and hardly couple, so they would be paramagnetic at all but the lowest temperatures.", "A distortion to a lower symmetry strains the crystal by up to 0.9% and shifts atoms by up to 0.01 Å, which is averaged out in the structure that is given."]}, "run_times": {"this_property": ["HSE06 single point with band energies (20 atoms, 16 k-points, bands at 2 k-points, spin-polarised): 9.7 min on 16 vCPUs (Intel Xeon)."]}}